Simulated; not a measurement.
{"formula": "CsNbO3", "space_group": "P2_1/c", "property": "elastic stiffness", "method": {"name": "r²SCAN, from the stresses under strains of about 1% with the atoms relaxed, at 0 K", "program": "dft", "known_error": "In our tests of r²SCAN on semiconductors and insulators without moments, the bulk modulus was typically 6% from the measured one (167 crystals), and the shear modulus 4%, mostly too high (57)."}, "notes": ["The constants are the independent ones, in Voigt's notation, with x along a and y in the plane of a and b.", "The first three moduli are a polycrystal's, as Hill's means of Reuss's and Voigt's bounds, and they give the sound speeds and the Debye temperature. The hydrostatic bulk modulus is a single crystal's, in the limit of zero pressure. The minimum conductivity is Cahill's estimate of what vibrations alone would carry in the same solid fully disordered, at high temperature, and isn't the crystal's.", "An elastically stable crystal can still have unstable vibrations.", "The remaining notes are on the crystal's structure and ground state.", "In a wide-gap oxide of Ti, V, Nb, Ta, Mo or W, the gap in r²SCAN is typically 0 to 15% below the measured edge of absorption, by our tests."], "values": {"bulk_modulus_GPa": 43.7, "shear_modulus_GPa": 17.4, "young_modulus_GPa": 46.0, "poisson_ratio": 0.32, "elastically_stable": true, "elastic_constants_GPa": {"C11": 106, "C12": 35.1, "C13": 33.4, "C22": 66.2, "C23": 28.6, "C33": 49.5, "C44": 18.6, "C55": 21.5, "C66": 11.3, "C15": 4.7, "C25": 0.2, "C35": -1.8, "C46": 2.9}, "density_g_per_cm3": 4.79, "hydrostatic_bulk_modulus_GPa": 41.2, "bulk_modulus_bounds_GPa": [41.2, 46.2], "shear_modulus_bounds_GPa": [16.2, 18.6], "universal_anisotropy_index": 0.85, "bulk_over_shear_modulus": 2.51, "young_moduli_along_x_y_z_GPa": [76.8, 46.7, 32.9], "linear_compressibilities_along_x_y_z_per_TPa": [2.4, 7.72, 14.1], "longitudinal_sound_speed_km_per_s": 3.74, "transverse_sound_speed_km_per_s": 1.91, "mean_sound_speed_km_per_s": 2.13, "debye_temperature_K": 238, "minimum_lattice_thermal_conductivity_W_per_m_K": 0.59}, "structure": {"cell": {"a": 5.13, "b": 16.032, "c": 9.248, "beta": 93.16}, "sites": [["Cs", "4e", 0.0944, 0.2419, 0.2066], ["Cs", "4e", 0.3845, 0.6067, 0.0123], ["Nb", "4e", 0.0288, 0.5018, 0.3151], ["Nb", "4e", 0.4608, 0.6042, 0.5528], ["O", "4e", 0.108, 0.0442, 0.3504], ["O", "4e", 0.1712, 0.608, 0.6739], ["O", "4e", 0.2492, 0.0354, 0.0403], ["O", "4e", 0.2491, 0.5998, 0.3696], ["O", "4e", 0.3223, 0.0648, 0.766], ["O", "4e", 0.4392, 0.2109, 0.9563]], "relaxed_in": "r²SCAN", "starting_structure": "a measured one from the Crystallography Open Database"}, "ground_state": {"method": "r²SCAN", "program": "dft", "energy_above_hull_meV_per_atom": 0, "magnetic_order": "none"}, "run_times": {"this_property": ["r²SCAN relaxation in a fixed cell for the elastic constants, 9 runs (40 atoms, 24 k-points): from 41 s to 86 s (both of those: 6 steps) on 16 vCPUs, summing to 9.4 min."]}}